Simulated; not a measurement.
{"formula": "Sr4Bi2O", "space_group": "I4/mmm", "property": "refractive index and optical absorption", "method": {"name": "r²SCAN+rVV10 by independent particles, moved to HSE06's gap, without excitons, local fields, phonons or spin–orbit coupling", "program": "dft", "known_error": "In our tests on 54 crystals with direct gaps over 1.2 eV, it missed the refractive index measured below the gap by 3% on average, while Abbe numbers were about a quarter too high, and absorption near the edge was often only half the measured."}, "notes": ["If p, d or f levels of Bi form a band edge, spin–orbit coupling mixes them, which can shrink the spread between polarisations.", "The onsets share the error of HSE06's gap. In our tests on 56 compounds of Tl, Pb or Bi, HSE06 without spin–orbit coupling missed the measured gap by 0.5 eV on average, and was usually too wide.", "Coordinates of k are in the reciprocal axes of the conventional cell.", "The remaining notes are on the crystal's structure and ground state.", "Without spin–orbit coupling, the gap in r²SCAN+rVV10 of a compound of Pb, Bi or Po can be far wider than the real one, as it is in PbTe and Bi₂Te₃.", "With spin–orbit coupling a gap in r²SCAN+rVV10 is usually too narrow, so it needn't be nearer the real one than the gap without."], "caution": "Some of these results are doubtful; see the notes after them.", "structure": {"cell": {"a": 5, "c": 17.447}, "sites": [["Sr", "4c", 0, 0.5, 0], ["Sr", "4e", 0, 0, 0.1669], ["Bi", "4e", 0, 0, 0.361], ["O", "2a", 0, 0, 0]], "relaxed_in": "r²SCAN+rVV10", "starting_structure": "a calculated one from the Open Quantum Materials Database"}, "values": {"refractive_index_at_long_wavelengths": 2.84, "electronic_permittivity": 8.09, "refractive_index_at_589_nm": 3.53, "refractive_index_at_589_nm_by_polarisation": {"across c": 3.6, "along c": 3.42}, "birefringence_at_long_wavelengths": 0.102, "birefringence_at_589_nm": 0.173, "abbe_number": null, "onset_of_direct_absorption_at_1_per_μm_eV": 1.61, "onset_above_band_gap_eV": 0.19, "onset_of_direct_absorption_at_10_per_μm_eV": 2.09, "direct_absorption_at_589_nm_per_μm": 11, "efficiency_of_an_ideal_solar_cell_0.5_μm_thick_by_direct_absorption_percent": 25.6}, "ground_state": {"method": "r²SCAN+rVV10", "program": "dft", "energy_above_hull_meV_per_atom": 0, "magnetic_order": "none"}, "notes_on_the_results": {"notes": ["Every transition is moved up by 0.22 eV, which makes the least direct gap 1.60 eV, as in HSE06. The band gap in HSE06 is 1.42 eV, and without phonons nothing is absorbed between the two.", "The transition across r²SCAN+rVV10's least direct gap, at the zone-boundary point k = (0, 0, 1), is allowed: its Kane energy 2|p|²/m is 4.6 eV, as a mean over polarisations (6.9 across c and 0.00 along c). That is summed over the 2 transitions within about 0.03 eV of the lowest.", "Some polarisation reaches 1 per μm at 1.60 eV, and at 2.05 eV all of them do, a spread of 0.45 eV. By axis, it is first reached at 1.60 eV across c and 2.05 eV along c.", "Up to 9 eV, the mean ε₂, smoothed, has peaks of 13 at 3.3 eV and 10 at 4.5 eV.", "Light of 589 nm lies above the direct gap, so the index there is the real part of a complex one, which we haven't tested and which can change fast with the wavelength. The mean index rises by 0.1434 from 656 to 486 nm, for an Abbe number of 17.6, which doesn't count, since the crystal absorbs at or near those wavelengths.", "Sunlight (AM1.5G) offers 32.1 mA/cm² above the band gap of 1.42 eV, of which a film 500 nm thick on a mirror, with no reflection at its front, absorbs 25.0. With only the radiative loss of a perfect absorber with that gap, a film's efficiency would be 25.6%.", "Spin–orbit coupling, which is left out, narrows the least direct gap by 0.55 eV, and may move the onsets by as much. A solar cell's efficiency could be far from this one."]}, "run_times": {"this_property": ["HSE06 single point (7 atoms, 64 k-points): 25 s on 16 vCPUs (Intel Xeon).", "r²SCAN+rVV10 single point with independent-particle optics, 2 runs (7 atoms, 72 k-points): 12 s (1 k-point for the optics, 32 empty bands) and 77 s (59 empty bands) on 4 vCPUs (AMD EPYC).", "Together these used 13 vCPU-minutes."]}}